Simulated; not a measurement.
{"formula": "LiInMo3O8", "space_group": "P3m1", "property": "point defect", "of": {"defect": "Li vacancy"}, "method": {"name": "r²SCAN supercell at one k-point, searched from several starting structures in PBEsol, corrected for its size, and set against HSE06's band edges", "program": "VASP 6.6.1, with our DFT code for the band edges and the permittivity, and pydefect 0.10.1 for the correction", "known_error": "This sort of defect wasn't checked systematically, but donors' levels deeper than 0.1 eV were 0.4 eV from measured ones on average, and anion vacancies' 0.6 eV, and localised holes were up to 0.8 eV too deep; formation energies were 0.5 eV off for Schottky and Frenkel pairs, nearly all in halides, and a like calculation of neutral oxygen vacancies was 0.8 eV off."}, "notes": ["Charges from +1 to −1 were calculated, in a supercell of 78 atoms whose images lie 9.9 Å apart. There, at one mean-value k-point, away from Γ, VASP relaxed six defect structures with PBEsol, and then, with r²SCAN, the best at each charge that the defect held. A relaxation stops, often at its first step in the second functional, once it is predicted to gain under 4 meV more in the first or 8 meV in the second, and that gain is counted. One that runs out of steps may have up to 50 meV left. The size correction (after Kumagai and Oba) uses a static permittivity of 8.5 to 16.1 by axis.", "In such a compound of Mo, HSE06's gap may be too wide as well as too narrow, and the levels' depths err with it. The edges' error also passes into the formation energies of charged states, and of those with a shallow or localised carrier.", "The remaining notes are on the crystal's structure and ground state.", "The gap in r²SCAN is typically 20 to 30% too narrow, by our tests."], "caution": "Some of these results are doubtful; see the notes after them.", "structure": {"cell": {"a": 5.737, "c": 5.02}, "sites": [["Li", "1a", 0, 0, 0], ["In", "1b", "1/3", "2/3", 0.0331], ["Mo", "3d", 0.813, 0.187, 0.555], ["O", "1a", 0, 0, 0.3604], ["O", "1c", "2/3", "1/3", 0.8352], ["O", "3d", 0.1587, 0.8413, 0.7795], ["O", "3d", 0.5007, 0.4993, 0.3174]], "relaxed_in": "r²SCAN", "starting_structure": "a calculated one from the Materials Project"}, "values": {"host_band_gap_eV": 2.68, "stable_charges": [0, -1], "further_charges_may_be_stable": true, "transition_levels": [{"charges": "0/-1", "above_valence_band_eV": 0.79, "below_conduction_band_eV": 1.9, "kind": "hole localised at the defect"}], "formation_energy_with_fermi_level_at_valence_band_top_eV": {"0": 0.86, "-1": 1.65}, "formation_energy_with_fermi_level_in_mid_gap_eV": 0.3, "growth_for_these_energies": {"favours_the_defect": "most", "chemical_potentials_from_elements_at_0_K_eV": {"Li": -2.98}, "in_equilibrium_with": ["solid In₂O₃ from the Materials Project", "solid MoO₂ from the Materials Project", "solid In₂Mo₃O₁₂ from the Materials Project"]}, "opposite_growth": {"chemical_potentials_from_elements_at_0_K_eV": {"Li": -1.92}, "in_equilibrium_with": ["elemental In", "solid Li₅Mo₃O₈ from our own calculations"], "adds_to_formation_energy_eV": 1.06}, "unpaired_electrons": {"0": 1, "-1": 0}}, "ground_state": {"method": "r²SCAN", "program": "our DFT code", "energy_above_hull_meV_per_atom": 0, "magnetic_order": "none"}, "notes_on_the_results": {"notes": ["Aligned by the mean electrostatic potential, HSE06's valence-band top lies 0.56 eV below r²SCAN's, and its conduction-band bottom 0.39 eV above r²SCAN's, whose gap is 1.73 eV with the supercell's settings. Unless it is said below, a deep level stays put while those edges move, so its depth changes by that edge's shift.", "At the level (0/−1) the hole is localised on and around one Mo (one with 6 O neighbours). Its energy is taken from the orbital that it empties, in the distorted cell with that orbital filled, since r²SCAN would spread it out, and moves with the valence-band top from r²SCAN to HSE06. In our tests holes that spread this far over their neighbours came out 0.2 to 0.3 eV too deep in a cell of the usual size. It isn't known whether the defect can turn positive, since no starting structure put a second hole into the first one's distortion.", "At a charge of −1, its 4 nearest O (at first 1.81 to 1.93 Å away) move about 0.05 Å outwards. At a charge of 0 the defect has the localised hole. 32% of its orbital is on one Mo, with 42% in all on two more Mo nearby. The first Mo's 6 bonds to O, of 1.99 to 2.09 Å, change by between −0.09 and +0.03 Å.", "The following capture's numbers are only for information, and aren't settled, since the carrier is loosely trapped, and in GaN such a one's emission came out 0.8 eV too low. At a charge of 0 the defect can capture an electron from the conduction-band bottom, which frees 1.90 eV. The atoms then move, by 1.5 amu^½ Å in mass-weighted distance, and give 0.61 eV to phonons, so the emission peaks at 1.29 eV. Of that relaxation, 0.18 eV is the correction for the cell's size, mostly for the ions' polarisation beyond it. The motion and its forces are only those within the cell. By the forces that set off that motion, the phonons' mean energy is 64 meV, and so the Huang–Rhys factor is 9.4. That makes the band 0.47 eV wide at half its height in the cold, and 0.51 eV at 300 K. The two states' parabolas cross 0.68 eV up, which is the classical barrier to capture without light. Any error in HSE06's gap passes into these energies.", "By this method a hole also traps itself in the perfect crystal, by 0.43 eV, so no more than the rest of its depth binds it to the defect.", "O₂ is taken as no richer than at 1000 K and 1 bar, and all else is at 0 K. With the Fermi level less than 1.04 eV below the conduction-band bottom its energy is below zero, so it would form until it had pushed the Fermi level back."]}, "run_times": {"this_property": ["Our DFT code, r²SCAN single point (13 atoms, 80 k-points): 7 s on 4 vCPUs (Intel Xeon).", "Our DFT code, HSE06 single point with band energies (13 atoms, 80 k-points, bands at 2 k-points): 38 s on 16 vCPUs (Intel Xeon).", "Our DFT code, r²SCAN single point with band energies (13 atoms, 150 k-points, bands at 4 k-points): 11 s on 4 vCPUs (Intel Xeon).", "Our DFT code, r²SCAN DFPT Γ-point phonons, permittivity and Born charges with their ground state (13 atoms, 150 k-points, further k-points of its own for the field's response): 49 s on 16 vCPUs (Intel Xeon).", "pydefect, finite-size charge corrections, 12 runs: 2 to 3 s each on 4 vCPUs (AMD EPYC), summing to 29 s.", "Its runs, timed or not, include those on the perfect crystal, and any on an element, but not those behind its hull of competing phases."]}}